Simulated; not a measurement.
{"formula": "RbTmO2", "space_group": "R-3m", "property": "doping limits", "method": {"name": "r²SCAN supercells of the charged native defects, at one k-point, corrected for their size, and set against HSE06's band edges", "program": "VASP 6.6.1, with our DFT code for the band edges and the permittivity, and pydefect 0.10.1 for the correction", "known_error": "Where two crystals' limits differed by 0.75 eV or more, the one with the lower value had reached the higher measured carrier density in 26 of 26 p-type pairs, mostly against three oxides, and 36 of 47 n-type ones, and in wide gaps the limits can be too hopeful by 0.7 eV or more."}, "notes": ["The limits are from vacancies of Rb, Tm and O; interstitial Rb, Tm and O; the antisites O on Rb, O on Tm, Rb on O, Tm on O, Tm on Rb and Rb on Tm. Net charges are in brackets, with any spin. With its electrons paired, each is taken at its usual charges, or, if it has none, at growing charges of both signs, up to one that is too great for it, and beyond 4 only as far as its ions' full charges lead. Unpaired electrons are tried where one of those states has a level for them. A listed state needn't be the defect's stable one anywhere in the gap, and at a high charge may include carriers that the host traps beside it. The supercell has 48 atoms, and its images lie 9.6 Å apart. There, at one mean-value k-point, away from Γ, VASP relaxed 60 defect structures with PBEsol, and then, with r²SCAN, each defect's best at each charge that it held. A relaxation stops, often at its first step in the second functional, once it is predicted to gain under 4 meV more in the first or 8 meV in the second, and that gain is counted. One that runs out of steps may have up to 50 meV left. The size correction (after Kumagai and Oba) uses a static permittivity of 9.8 to 15.9 by axis.", "A limit is the Fermi level at which the first of these native defects costs nothing, and says nothing of whether a dopant dissolves or is shallow.", "The remaining notes are on the crystal's structure and ground state.", "Tm is calculated as trivalent, with its 4f electrons held in the core, so their moment and levels are left out. Its PAW file is pslibrary's, regenerated with an added f projector that was set by agreement with VASP.", "Tm's empty 4f level may really lie below the conduction band, and narrow the gap.", "The gap in r²SCAN is usually too narrow, unless a real 4f level lies inside it."], "caution": "Some of these results are doubtful; see the notes after them.", "values": {"host_band_gap_eV": 5.16, "p_type_limit_above_valence_band_eV": 0.36, "n_type_limit_below_conduction_band_eV": 1.46, "growth_for_these_limits": "the best for each doping", "are_only_lower_bounds": true}, "structure": {"cell": {"a": 3.413, "c": 19.455}, "sites": [["Rb", "3a", 0, 0, 0], ["Tm", "3b", 0, 0, 0.5], ["O", "6c", 0, 0, 0.2244]], "relaxed_in": "r²SCAN", "starting_structure": "a measured one from the Crystallography Open Database"}, "ground_state": {"method": "r²SCAN", "program": "our DFT code", "energy_above_hull_meV_per_atom": 0, "magnetic_order_without_4f_moments": "none"}, "notes_on_the_results": {"notes": ["Aligned by the mean electrostatic potential, HSE06's valence-band top lies 0.73 eV below r²SCAN's, and its conduction-band bottom 0.29 eV above r²SCAN's, whose gap is 4.14 eV with the supercell's settings. The 4f electrons of Tm are held in the core, so any band edge, level or trapping that they would bring is left out. The chemical potentials are bounded by the crystal's competing phases, calculated in our DFT code with r²SCAN at 0 K, and by O₂ at 1000 K and 1 bar, with free energies from CODATA and the NIST-JANAF tables. Any lower form of its own formula is ignored.", "p-type limit: 0.36 eV, counted from the valence-band top into the gap. With the Fermi level there, the O vacancy (2+) costs nothing. This is in the growth that favours p-type doping most, with chemical potentials, counted from the elements at 0 K, of −1.15 eV for Rb, −8.80 eV for Tm and −1.10 eV for O, in equilibrium with O₂ gas at 1000 K and 1 bar and solid Rb₂O₂ from the Materials Project.", "In that growth, with the Fermi level at the valence-band top, the formation energies, in the order in which the donors would pin it, are −0.71 eV for the O vacancy (2+), 0.36 eV for Tm on Rb (2+), 1.13 eV for Rb on O (3+), 2.82 eV for interstitial Tm (3+), 6.71 eV for Tm on O (5+), 6.64 eV for Tm on O (4+, spin 1/2), 1.95 eV for the O vacancy (+, spin 1/2), 5.59 eV for Rb on O (2+, spin 1/2), 9.25 eV for Tm on O (3+), 3.55 eV for interstitial Rb (+), 4.98 eV for O on Tm (+, spin 1), 13.07 eV for Tm on O (2+, spin 1/2) and 17.33 eV for Tm on O (+, spin 1). Where a defect costs more at a greater charge, by these energies it never takes that charge with the Fermi level in the gap. Around the O vacancy (2+), its 3 nearest Tm (at first 2.27 Å away) move about 0.25 Å outwards.", "n-type limit: 1.46 eV, counted from the conduction-band bottom into the gap. With the Fermi level there, the Rb vacancy (−) costs nothing. This is in the growth that favours n-type doping most, with chemical potentials, counted from the elements at 0 K, of 0.00 eV for Rb, −3.71 eV for Tm and −4.22 eV for O, in equilibrium with elemental Rb and solid Tm₂O₃ from the Materials Project.", "In that growth, with the Fermi level at the conduction-band bottom, the formation energies, in the order in which the acceptors would pin it, are −1.46 eV for the Rb vacancy (−), −1.12 eV for the Tm vacancy (3−), −0.41 eV for Rb on Tm (2−), 0.05 eV for O on Rb (3−), 1.93 eV for O on Tm (5−), 1.42 eV for O on Rb (2−, spin 1/2), 3.06 eV for O on Tm (4−, spin 1/2), 1.56 eV for interstitial O (2−), 3.39 eV for O on Tm (3−), 2.40 eV for the Tm vacancy (2−, spin 1/2), 3.21 eV for O on Rb (−), 3.29 eV for Rb on Tm (−, spin 1/2), 6.59 eV for O on Tm (2−, spin 1/2), 3.46 eV for interstitial O (−, spin 1/2), 15.33 eV for Tm on O (3−), 15.02 eV for Tm on O (2−, spin 1/2), 10.09 eV for O on Tm (−, spin 1) and 14.03 eV for Tm on O (−, spin 2). Where a defect costs more at a greater charge, by these energies it never takes that charge with the Fermi level in the gap. Around the Rb vacancy (−), its 6 nearest O (at first 2.89 Å away) move about 0.05 Å outwards, and its 6 nearest Rb (at first 3.41 Å away) move about 0.15 Å inwards.", "HSE06 often falls short in a gap this wide. DD-RSH-CAM, a hybrid whose exact exchange follows the crystal's screening in r²SCAN, puts the band edges 6.8 eV apart, by our DFT code and without spin–orbit coupling. In oxides that is often 0.5 eV or more too wide. With its edges in place of HSE06's, the same defects would give a p-type limit of 1.51 eV and an n-type limit of 1.95 eV. In our tests on four oxides and nitrides, published n-type limits lay within about 0.2 eV of DD-RSH-CAM's, and three p-type ones between the two hybrids'.", "O on Rb (+), O on Tm (3+) and O on Tm (2+) are left out, since each doesn't hold that charge here, and takes electrons from the valence band or from distant atoms. Rb on O (+) and Rb on O (−) are left out, since each doesn't hold that charge here, and gives electrons to the conduction band or to distant atoms. Whether a defect holds a charge was tested only in PBEsol or r²SCAN, so a state that is left out might be held with the Fermi level between r²SCAN's band edge and HSE06's. The p-type limit lies beyond r²SCAN's own band edge, so such a state could pin the Fermi level sooner. A hole or an electron in a wide orbital that is made of a band's own states is taken to move with that band's edge from r²SCAN to HSE06. The formation energies above include that change, which is 0.29 eV for Rb on O (2+, spin 1/2).", "A self-trapped hole in the perfect crystal, which isn't counted here, costs nothing with the Fermi level 0.49 eV above the valence-band top, so by this method it pins the Fermi level there first.", "Another form of this crystal is 2 meV per atom lower, so this one may be unstable to a distortion that this supercell can't hold."]}, "run_times": {"this_property": ["Our DFT code, r²SCAN single point (4 atoms, 196 k-points): 5 s on 4 vCPUs (Intel Xeon).", "Our DFT code, HSE06 single point with band energies (4 atoms, 100 k-points, bands at 1 k-point): 30 s on 16 vCPUs (Intel Xeon).", "Our DFT code, r²SCAN single point with band energies (4 atoms, 432 k-points, bands at 4 k-points): 6 s on 4 vCPUs (Intel Xeon).", "Our DFT code, r²SCAN DFPT Γ-point phonons, permittivity and Born charges with their ground state (4 atoms, 196 k-points, 256-point k-mesh for the field's response in a reduced basis, 672-point k-mesh for the sum of the electric susceptibility): 2.7 min on 4 vCPUs (Intel Xeon).", "pydefect, finite-size charge corrections, 97 runs: 1 to 4 s each on 4 vCPUs, summing to 3.8 min.", "Our DFT code, r²SCAN DFPT permittivity and Born charges with their ground state (4 atoms, 196 k-points, 256-point k-mesh for the field's response in a reduced basis, 672-point k-mesh for the sum of the electric susceptibility): 91 s on 4 vCPUs (AMD EPYC).", "Our DFT code, RPA@r²SCAN dielectric matrix at one q-point with its ground state (4 atoms, 16 k-points, 587 empty bands, 150 eV screening cutoff): 7 s on 4 vCPUs (Intel Xeon).", "Our DFT code, DD-RSH-CAM single point (4 atoms, 100 k-points): 10 s on 16 vCPUs (Intel Xeon).", "Our DFT code, DD-RSH-CAM's screened stand-in single point with band energies (4 atoms, 100 k-points, bands at 1 k-point): 16 s on 16 vCPUs (Intel Xeon).", "Its runs, timed or not, include those on the perfect crystal, and any on an element, but not those behind its hull of competing phases."]}}